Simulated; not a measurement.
{"formula": "HfHSeI", "space_group": "R3m", "property": "electric field gradients and quadrupole couplings", "method": {"name": "r²SCAN+rVV10", "program": "dft", "known_error": "In our tests on 74 crystals, 83 quadrupole couplings of various elements lay typically 10% from the measured ones, and within 25% four times in five, though small ones can be far off."}, "notes": ["The gradients are for atoms at rest. Vzz is the tensor's principal value of largest size. A coupling is the size of eQVzz/h, for the isotope's tabulated quadrupole moment Q (Stone, IAEA, INDC(NDS)-0833, 2021).", "Spin–orbit coupling is left out, which can move the gradients at and beside Hf and I. In our tests it moved some heavy elements' by next to nothing, and Bi's in Bi₂Se₃ by over half.", "Our tests had no ²H.", "The remaining notes are on the crystal's structure and ground state.", "The gap in r²SCAN+rVV10 is typically 20 to 30% too narrow, by our tests.", "With spin–orbit coupling a gap in r²SCAN+rVV10 is usually too narrow, so it needn't be nearer the real one than the gap without."], "structure": {"cell": {"a": 3.66, "c": 21.217}, "sites": [["Hf", "3a", 0, 0, 0], ["H", "3a", 0, 0, 0.3401], ["Se", "3a", 0, 0, 0.5885], ["I", "3a", 0, 0, 0.7665]], "relaxed_in": "r²SCAN+rVV10", "starting_structure": "a calculated one from the Alexandria database"}, "values": {"sites": {"Hf": {"Vzz_1e21_V_per_m2": 3.57, "asymmetry": 0.0, "isotope": "177Hf", "quadrupole_coupling_size_MHz": 291, "highest_NQR_line_MHz": 62.4}, "H": {"Vzz_1e21_V_per_m2": -0.54, "asymmetry": 0.0, "isotope": "2H", "quadrupole_coupling_size_MHz": 0.037, "highest_NQR_line_MHz": 0.028}, "Se": {"Vzz_1e21_V_per_m2": -1.2, "asymmetry": 0.0}, "I": {"Vzz_1e21_V_per_m2": 13.5, "asymmetry": 0.0, "Vzz_axis": "along c", "isotope": "127I", "quadrupole_coupling_size_MHz": 225, "highest_NQR_line_MHz": 67.5}}}, "ground_state": {"method": "r²SCAN+rVV10", "program": "dft", "energy_above_hull_meV_per_atom": 0, "magnetic_order": "none"}, "notes_on_the_results": {"notes": ["By Löwdin's projections, I's p orbital along the axis of Vzz holds 1.65 electrons, and the two across it 1.72 each on average. These counts move charge from anions to cations, so they compare only between sites with like neighbours, and to about 0.03 electron. In our tests an imbalance of under 0.2 electron followed the gradient poorly."]}, "run_times": {"this_property": ["r²SCAN+rVV10 single point with electric field gradients (4 atoms, 500 k-points): 19 s on 4 vCPUs (Intel Xeon).", "r²SCAN+rVV10 single point (4 atoms, 500 k-points): 22 s on 4 vCPUs (Intel Xeon).", "Together these used 2.7 vCPU-minutes."]}}